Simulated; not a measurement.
{"material": "amorphous SiO₂/largely crystalline HfO₂ with an oxide layer of 50% Lu and 50% Nd", "family": "dipole layers between amorphous silica and largely crystalline hafnia", "design": {"dopant": "Lu", "codopant": "Nd", "share": 50}, "added_cations_1e14_per_cm2": {"Lu": 3.63, "Nd": 3.63}, "method": "Learned potentials made this structure. NEP89 quenched the two films, and PET-MAD relaxed them, and then, with every mass set to 25 u, melted the middle of the stack at 5000 K, held it at 3200 K for 4.5 ps, cooled it to 1400 K in 9 ps and then to 100 K, and relaxed it. r²SCAN in our DFT code at 500 eV (PAW, Γ point, dipole correction) then relaxed it for up to 12 steps, towards 0.12 eV/Å. Atoms tagged 0 stayed where the potentials put them, and those tagged 2 moved as one body. The undoped stacks' and crystalline oxides' values were calculated beforehand in our DFT code, with the same PAW files. A threshold shift is the vacuum step of a blank, which is the same stack with a layer of HfO₂, less this stack's. The learned potential is poor for open 4f shells, so it melted La in place of Nd, and only the DFT relaxation tells the two apart. There Nd is trivalent, with its 4f electrons held in the core, so their levels are left out of the gap.", "check_against_measurements": "This method missed its check: for six elements, differences between mean shifts were 0.32 V off, where 0.25 was allowed and predicting no change gives 0.44. That supports a large change's direction, and not its size. The other quantities are unchecked. No measured shift was compared for Lu. No measured shift was compared for Nd.", "limits": "There is no silicon channel, gate metal or fixed charge, and the layer was put at the interface by hand. The potentials have no explicit long-range electrostatics. PET-MAD's energies favour large dipoles more than r²SCAN's do, so it probably exaggerates differences between layers. The slab's free faces can set its gap. The melt's height is fixed by an assumed volume for each oxide, which the added thickness mostly repeats.", "note": "This is one small glass. Its step scatters from glass to glass by 0.6 to 1.2 V, depending on the layer, so only the mean of many is a prediction. A state's shares are as our DFT code divides it among the atoms, and another division would give other shares.", "caution": "Some of these results are doubtful; see the notes after them.", "zero_of_the_shifts": "The blank only adds HfO₂ to HfO₂, which should shift nothing, yet its vacuum step lies 0.26 ± 0.05 V from that of the stack with no layer, for an unknown cause. So the zero of these shifts is unsure by about that much, and those from the blank were mostly more negative than the measured ones.", "threshold_shift_of_all_cells_V": {"mean": -0.295, "standard_error": 0.064, "cells": 128, "mean_from_the_stack_with_no_layer": -0.03}, "r2SCAN": {"vacuum_step_hafnia_less_silica_eV": -1.131, "slab_gap_eV": 3.847, "highest_filled_state_shares": {"Si": 0.0, "O": 0.93, "Hf": 0.03, "Lu": 0.03, "Nd": 0.0}, "lowest_empty_state_shares": {"Si": 0.03, "O": 0.56, "Hf": 0.12, "Lu": 0.09, "Nd": 0.2}, "threshold_shift_V": -0.413, "largest_force_left_eV_per_angstrom": 0.118, "dopants": {"Lu": {"effective_coordination_number": 5.73, "oxygen_bond_angstrom": 2.229, "share_of_its_oxygens_on_Si": 0.22, "share_of_its_oxygens_on_Hf": 0.78}, "Nd": {"effective_coordination_number": 4.45, "oxygen_bond_angstrom": 2.344, "share_of_its_oxygens_on_Si": 0.67, "share_of_its_oxygens_on_Hf": 0.56}}, "Si_O_Si_bridges": 40, "oxygens_on_one_Si": 16, "O_O_bonds": 0}, "structure_from_the_learned_potentials": {"cell_angstrom": [10.5, 10.5, 29.0], "elements": "Si O Si Si Si O O O O Si O O Si O O O O O Si O O Si O O Si Si O Si O Si O O O O Si O O Si O Si O O O Si Si O Si Si Si O Si O O O Si O O O O O O O O Si O O O O O Si O O Hf O Hf O O O O O O Hf O O O Hf Hf O Hf O O Hf Hf Hf O O Hf O Hf O O Hf Hf Hf O Hf O O O Hf O O Hf Hf Hf O O O O O O Hf O O Hf O O O O O O O O O O Hf O O Hf Hf O O O O O Lu O O O Lu O O O Nd Nd O O O O Lu O Lu Nd Nd", "tags": "00001001110001000001110011011001110110111000011011000011100110111100100022121212221221212222211121112112212222112212212112211122222111111211111111111111111111111111", "positions_angstrom": [[8.664, 9.329, 6.345], [10.185, 8.838, 6.284], [7.684, 6.596, 6.198], [7.259, 2.282, 8.624], [9.339, 8.395, 11.077], [2.057, 10.131, 6.266], [5.978, 1.662, 7.83], [1.037, 3.72, 12.318], [4.286, 7.307, 12.182], [2.763, 2.36, 9.236], [9.453, 3.037, 5.351], [3.985, 9.291, 7.741], [4.941, 5.082, 6.371], [9.19, 10.079, 11.236], [10.035, 4.465, 7.6], [1.264, 8.725, 8.329], [8.048, 9.364, 7.865], [1.68, 3.224, 8.397], [7.469, 8.053, 8.664], [1.032, 1.235, 13.084], [3.175, 7.685, 9.558], [0.963, 2.192, 11.784], [6.226, 5.941, 5.855], [8.746, 0.332, 5.734], [5.249, 4.38, 9.29], [4.206, 5.772, 11.665], [8.416, 2.32, 7.508], [8.698, 1.157, 11.122], [4.138, 3.206, 9.521], [5.539, 1.998, 6.284], [4.389, 0.881, 6.014], [2.756, 5.388, 11.104], [0.234, 7.856, 10.447], [7.734, 1.368, 9.856], [3.386, 0.126, 7.055], [2.154, 1.963, 10.687], [0.496, 4.991, 10.069], [2.026, 5.938, 6.218], [9.064, 8.023, 12.622], [5.013, 8.796, 12.027], [6.737, 3.698, 9.233], [6.88, 1.986, 5.361], [7.811, 8.13, 5.596], [4.512, 8.522, 9.042], [0.859, 4.606, 8.514], [7.843, 1.409, 12.5], [3.158, 3.454, 16.08], [1.22, 8.806, 6.708], [1.217, 5.162, 11.559], [5.3, 5.464, 10.487], [9.922, 4.499, 5.971], [8.8, 5.603, 5.576], [1.813, 5.718, 7.819], [5.887, 7.891, 8.523], [9.091, 4.644, 16.949], [0.854, 6.22, 12.714], [4.23, 9.844, 12.988], [4.932, 5.23, 7.974], [3.539, 5.602, 5.752], [2.008, 9.521, 11.0], [2.308, 4.856, 16.079], [0.9, 5.006, 5.455], [4.996, 9.259, 10.445], [1.698, 8.444, 9.854], [8.082, 7.973, 10.142], [6.915, 4.842, 14.527], [4.967, 3.49, 6.06], [1.839, 7.519, 5.965], [7.389, 8.137, 17.471], [8.409, 1.913, 5.937], [7.998, 6.759, 7.812], [3.024, 1.074, 8.299], [6.255, 5.165, 22.123], [7.367, 3.416, 21.833], [4.823, 3.466, 19.475], [10.088, 10.413, 21.635], [8.693, 0.3, 17.524], [7.697, 1.666, 23.647], [5.929, 8.359, 19.987], [4.888, 1.663, 23.599], [10.087, 3.408, 21.631], [3.591, 10.413, 23.222], [8.729, 5.763, 19.535], [2.118, 10.412, 21.83], [7.368, 10.418, 21.833], [1.892, 8.905, 17.662], [1.003, 1.662, 22.112], [5.966, 5.33, 20.01], [1.005, 8.663, 22.115], [2.446, 8.664, 23.645], [2.446, 1.665, 23.638], [8.843, 3.413, 23.22], [1.005, 5.162, 22.113], [7.252, 1.672, 18.279], [10.292, 8.342, 17.662], [9.614, 10.31, 14.88], [6.256, 8.667, 22.121], [0.835, 8.813, 19.965], [10.313, 6.998, 19.37], [5.261, 6.598, 17.897], [4.839, 10.416, 21.639], [1.861, 4.918, 18.198], [7.242, 6.989, 19.133], [8.842, 10.415, 23.222], [7.699, 5.164, 23.649], [2.201, 1.589, 18.302], [10.14, 1.664, 23.591], [4.889, 5.164, 23.598], [2.117, 6.913, 21.831], [6.252, 1.666, 22.122], [2.268, 2.135, 15.815], [6.515, 8.574, 12.589], [3.591, 6.912, 23.223], [3.589, 3.413, 23.222], [9.82, 10.196, 19.397], [10.086, 6.912, 21.631], [4.889, 8.662, 23.595], [0.698, 5.006, 19.942], [2.446, 5.163, 23.644], [7.713, 5.501, 17.046], [6.113, 1.784, 19.961], [8.845, 6.913, 23.223], [7.699, 8.669, 23.648], [3.387, 5.012, 19.594], [9.979, 3.169, 19.571], [3.248, 0.035, 17.598], [4.838, 6.913, 21.638], [10.141, 5.161, 23.588], [4.838, 3.413, 21.64], [2.118, 3.415, 21.826], [10.141, 8.658, 23.591], [6.04, 3.371, 17.832], [8.743, 8.445, 19.696], [3.572, 1.786, 19.709], [0.739, 0.197, 17.832], [4.226, 6.87, 19.638], [7.108, 9.214, 15.128], [7.367, 6.916, 21.838], [8.86, 9.035, 16.367], [5.889, 5.209, 16.345], [3.54, 8.609, 19.009], [1.895, 6.887, 18.382], [10.342, 5.579, 17.492], [0.81, 1.644, 19.98], [1.949, 8.41, 15.721], [7.284, 7.062, 14.068], [8.749, 1.528, 19.736], [10.03, 2.041, 11.0], [8.766, 3.267, 17.839], [5.625, 8.729, 16.62], [4.627, 3.652, 15.429], [9.084, 7.33, 15.214], [9.635, 4.085, 15.524], [2.031, 9.653, 13.219], [10.437, 1.816, 15.708], [0.802, 3.126, 17.96], [4.615, 4.708, 12.805], [6.005, 0.176, 17.751], [3.387, 3.364, 17.737], [8.119, 9.912, 13.352], [5.59, 6.926, 15.37], [4.695, 10.399, 19.423], [5.957, 3.234, 13.465], [0.633, 6.37, 15.008]]}, "structure_after_r2SCAN": {"cell_angstrom": [10.5, 10.5, 29.0], "elements": "Si O Si Si Si O O O O Si O O Si O O O O O Si O O Si O O Si Si O Si O Si O O O O Si O O Si O Si O O O Si Si O Si Si Si O Si O O O Si O O O O O O O O Si O O O O O Si O O Hf O Hf O O O O O O Hf O O O Hf Hf O Hf O O Hf Hf Hf O O Hf O Hf O O Hf Hf Hf O Hf O O O Hf O O Hf Hf Hf O O O O O O Hf O O Hf O O O O O O O O O O Hf O O Hf Hf O O O O O Lu O O O Lu O O O Nd Nd O O O O Lu O Lu Nd Nd", "tags": "00001001110001000001110011011001110110111000011011000011100110111100100022121212221221212222211121112112212222112212212112211122222111111211111111111111111111111111", "positions_angstrom": [[8.664, 9.329, 6.345], [10.185, 8.838, 6.284], [7.684, 6.596, 6.198], [7.259, 2.282, 8.624], [9.416, 8.318, 10.95], [2.057, 10.131, 6.266], [5.978, 1.662, 7.83], [1.135, 3.675, 12.29], [4.247, 7.228, 12.113], [2.774, 2.36, 9.223], [9.453, 3.037, 5.351], [3.985, 9.291, 7.741], [4.941, 5.082, 6.371], [9.272, 9.995, 11.097], [10.035, 4.465, 7.6], [1.264, 8.725, 8.329], [8.048, 9.364, 7.865], [1.68, 3.224, 8.397], [7.469, 8.053, 8.664], [1.159, 1.133, 13.061], [3.196, 7.642, 9.508], [1.042, 2.125, 11.795], [6.226, 5.941, 5.855], [8.746, 0.332, 5.734], [5.261, 4.369, 9.28], [4.201, 5.67, 11.67], [8.416, 2.32, 7.508], [8.77, 1.065, 11.076], [4.176, 3.172, 9.49], [5.539, 1.998, 6.284], [4.389, 0.881, 6.014], [2.825, 5.272, 10.923], [0.259, 7.716, 10.308], [7.77, 1.378, 9.851], [3.386, 0.126, 7.055], [2.213, 1.927, 10.677], [0.47, 4.934, 10.057], [2.026, 5.938, 6.218], [9.153, 7.899, 12.47], [5.059, 8.679, 12.009], [6.754, 3.694, 9.23], [6.88, 1.986, 5.361], [7.811, 8.13, 5.596], [4.512, 8.522, 9.042], [0.859, 4.606, 8.514], [7.878, 1.24, 12.438], [3.629, 2.829, 15.664], [1.22, 8.806, 6.708], [1.31, 5.089, 11.465], [5.378, 5.354, 10.554], [9.922, 4.499, 5.971], [8.8, 5.603, 5.576], [1.813, 5.718, 7.819], [5.887, 7.891, 8.523], [9.592, 4.045, 16.528], [1.039, 6.218, 12.556], [4.289, 9.713, 12.978], [4.932, 5.23, 7.974], [3.539, 5.602, 5.752], [1.97, 9.413, 11.006], [2.78, 4.23, 15.666], [0.9, 5.006, 5.455], [4.992, 9.234, 10.447], [1.723, 8.368, 9.827], [8.095, 7.918, 10.112], [7.279, 4.392, 13.998], [4.967, 3.49, 6.06], [1.839, 7.519, 5.965], [7.923, 7.46, 17.161], [8.409, 1.913, 5.937], [7.998, 6.759, 7.812], [3.024, 1.074, 8.299], [6.796, 4.522, 21.703], [7.908, 2.772, 21.412], [5.348, 2.835, 19.046], [10.629, 9.769, 21.215], [9.167, -0.404, 17.278], [8.238, 1.022, 23.226], [6.449, 7.697, 19.576], [5.43, 1.019, 23.178], [10.628, 2.764, 21.211], [4.132, 9.769, 22.802], [9.292, 5.04, 19.125], [2.66, 9.768, 21.41], [7.91, 9.774, 21.413], [2.389, 8.312, 17.247], [1.544, 1.019, 21.692], [6.502, 4.679, 19.614], [1.546, 8.019, 21.694], [2.988, 8.02, 23.224], [2.987, 1.022, 23.218], [9.384, 2.769, 22.8], [1.546, 4.518, 21.693], [7.761, 1.033, 17.904], [10.806, 7.698, 17.266], [9.979, 9.868, 14.586], [6.797, 8.023, 21.701], [1.428, 8.19, 19.527], [10.858, 6.361, 18.961], [5.838, 5.845, 17.522], [5.38, 9.772, 21.218], [2.399, 4.306, 17.799], [7.803, 6.296, 18.78], [9.383, 9.771, 22.801], [8.24, 4.52, 23.229], [2.685, 0.992, 17.898], [10.682, 1.02, 23.171], [5.43, 4.52, 23.177], [2.658, 6.269, 21.411], [6.794, 1.022, 21.702], [2.736, 1.5, 15.459], [6.572, 8.393, 12.489], [4.132, 6.268, 22.803], [4.13, 2.769, 22.802], [10.333, 9.585, 19.01], [10.627, 6.268, 21.211], [5.43, 8.019, 23.174], [1.261, 4.382, 19.537], [2.987, 4.519, 23.223], [8.202, 4.854, 16.61], [6.621, 1.139, 19.563], [9.386, 6.269, 22.802], [8.24, 8.025, 23.228], [3.926, 4.383, 19.189], [10.475, 2.584, 19.157], [3.708, -0.553, 17.217], [5.379, 6.269, 21.218], [10.682, 4.517, 23.168], [5.379, 2.769, 21.219], [2.659, 2.771, 21.406], [10.682, 8.014, 23.17], [6.567, 2.711, 17.425], [9.312, 7.762, 19.341], [4.082, 1.184, 19.287], [1.222, -0.416, 17.454], [4.783, 6.215, 19.199], [7.532, 8.654, 14.936], [7.908, 6.273, 21.418], [9.331, 8.414, 16.02], [6.386, 4.592, 15.881], [4.307, 7.906, 18.207], [2.435, 6.28, 17.968], [10.851, 4.963, 17.097], [1.32, 1.043, 19.572], [2.26, 7.92, 15.293], [7.68, 6.676, 13.714], [9.266, 0.955, 19.363], [10.091, 1.974, 11.037], [9.306, 2.607, 17.338], [6.046, 8.012, 16.463], [5.099, 2.999, 14.99], [9.513, 6.742, 14.858], [10.144, 3.567, 15.085], [2.109, 9.4, 13.222], [10.888, 1.385, 15.39], [1.305, 2.535, 17.552], [4.484, 4.626, 12.841], [6.505, -0.445, 17.396], [3.908, 2.768, 17.31], [8.215, 9.71, 13.258], [6.022, 6.372, 15.055], [5.178, 9.798, 19.005], [6.026, 3.048, 12.858], [1.091, 5.824, 14.773]]}, "notes_on_the_results": {"known_limit": "Where our DFT code holds a lanthanide's 4f shell in the core, it uses pslibrary's PAW files with an added f projector. That projector was set by agreement with VASP, so a repeat in VASP isn't wholly independent. "}, "run_times": ["melt and quench of 2 cells with the learned potential PET-MAD, 64 runs (164 atoms): 2,451 to 6,297 s each on 4 vCPUs (AMD EPYC, Intel Xeon).", "r²SCAN relaxation in our DFT code, 128 runs (164 atoms): 128 to 1,250 s each on 16 vCPUs (AMD EPYC, Intel Xeon).", "HSE06 single point in our DFT code, 4 runs (164 atoms): 422 to 1,020 s each on 16 vCPUs (AMD EPYC, Intel Xeon)."]}